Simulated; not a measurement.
{"formula": "SrNi2Ir", "space_group": "Pmmn", "property": "orbital make-up of the electronic states", "method": {"name": "r²SCAN, with Löwdin's projections of the states", "program": "our DFT code", "known_error": "In our tests on 61 crystals, our DFT code and VASP agreed within 0.05 eV on a centre and 1 point on a share nine times in ten, but another choice of orbitals often changes a share by 10 to 60% of itself, and typically moves a centre by 0.1 eV, or by 0.3 for an early metal's d and 0.7 for a metal's p."}, "notes": ["Our DFT code projects the states on free atoms' orbitals, made orthogonal by Löwdin's method, and our own script averages over energy, so counts and shares are approximate.", "A shell's centre is the mean energy of the middle 80% of its filled states, over all its element's atoms, and its marks are the means around their 10% and 90% points. Its count includes its share of the bonds, so a formally empty shell has one too.", "Energies are from the Fermi level, and states are counted down to −12 eV. A shell may have gaps between its marks, so its centre is a mean and needn't be a level. Weight in a distant band can pull a mark far out, and the centre too.", "Densities of states are of both spins, and are converged to about 5%, except beside narrow peaks and in dips. Those at the Fermi level are averaged over about 0.1 eV, so beside a steep edge they take in its tail.", "The rest of the states lies in shells that aren't named, such as most elements' outer s, or in no orbital, as between the atoms. Most metals' empty p shells aren't projected on, so their neighbours' counts and shares take in part of that weight.", "The empty d shell of Sr is projected on for the shares, and not for the counts.", "The d shell of Sr is wide enough to take in part of the neighbours' states, so its weight at the Fermi level can be too high.", "These states are calculated without spin–orbit coupling, which would split Ir 5d."], "caution": "The crystal's structure or ground state is in some doubt; see the notes after the results.", "structure": {"origin_choice": 2, "cell": {"a": 4.155, "b": 6.888, "c": 5.447}, "sites": [["Sr", "2a", 0.25, 0.25, 0.096], ["Ni", "4e", 0.25, 0.0681, 0.5821], ["Ir", "2b", 0.25, 0.75, 0.4113]], "relaxed_in": "r²SCAN", "starting_structure": "a calculated one from the Alexandria database"}, "values": {"filled_shells": {"Ni 3d": {"electrons_per_atom": 8.9, "centre_eV": -1.89, "lower_mark_eV": -4.0, "upper_mark_eV": -0.6}, "Ir 5d": {"electrons_per_atom": 8.2, "centre_eV": -2.92, "lower_mark_eV": -4.8, "upper_mark_eV": -0.5}}, "states_at_the_fermi_level_per_eV_per_atom": 0.6, "mean_states_per_eV_per_atom_in_ranges_from_the_fermi_level": {"−1.5 to 0 eV": 1.76, "−0.3 to 0 eV": 1.46, "0 to 0.3 eV": 0.65, "0 to 1.5 eV": 0.59}, "shares_at_the_fermi_level_percent": {"Ni 3d": 53, "Ir 5d": 34, "Sr 4d": 4, "the rest": 8}, "states_at_the_fermi_level_per_eV_per_atom_of_its_element": {"Sr 4d": 0.11, "Ni 3d": 0.64, "Ir 5d": 0.82}}, "ground_state": {"method": "r²SCAN", "program": "our DFT code", "energy_above_hull_meV_per_atom": 44, "magnetic_order": "none"}, "notes_on_the_results": {"notes": ["Within 1.5 eV of the Fermi level the density of states, per eV and atom and averaged over about 0.1 eV, is highest (2.98) at −1.40 eV. It stays above half of that from −1.68 to −0.68 eV, which reaches beyond those 1.5 eV. Within 1.5 eV of the Fermi level it is lowest (0.36) at +1.15 eV.", "The remaining notes are on the crystal's structure and ground state.", "Another structure of this formula, one from Alexandria in space group R-3m, lies 21 meV per atom below the crystal."]}, "run_times": {"this_property": ["Our DFT code, r²SCAN single point with density of states, 2 runs (8 atoms, 315 k-points, 1,920-point k-mesh for the density of states): 23 to 25 s each on 16 vCPUs (AMD EPYC).", "Of these, the runs added for the analysis of the shells (methods run: r²SCAN) used 6.7 vCPU-minutes.", "Of these, the runs added for the analysis of the Fermi level (methods run: r²SCAN) used 6.1 vCPU-minutes.", "A calculation may also rest on runs that weren't added for it."]}}